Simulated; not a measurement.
{"formula": "CuInSe2", "space_group": "I-42m", "property": "phonon spectrum", "method": {"name": "harmonic phonons by finite displacements in r²SCAN+rVV10", "program": "The DFT code for the forces and phonopy 4.13 for the interpolation, with our own scripts for the force constants and sums", "known_error": "In our tests of r²SCAN on insulators without moments, the highest optical frequency at Γ, without any longitudinal shift, was typically 1.3% from the measured one (91 crystals) and the entropy at 298 K 1.2% (62), with nine in ten within about 6 and 4%, but one soft polar mode was 30% too low."}, "notes": ["The force constants are from frozen waves at 4 distinct wavevectors, on a superlattice that is at least 11 Å across.", "The LO–TO splitting is from Born charges and ε∞ found by perturbation theory with r²SCAN.", "The optical frequencies at Γ are without the shift of the longitudinal modes.", "The sums over the modes are given whether or not the crystal survives to each temperature, and leave out anharmonicity and thermal expansion.", "An instability between the calculated wavevectors could be missed, as could a weak one to a uniform strain.", "The Debye temperature is that of a Debye spectrum with the same mean frequency, and can lie far from the usual one, which rests on the sound waves.", "The dispersion's lines are in the reciprocal axes of the conventional cell, and run from Γ up to the wave that doubles the primitive cell. A point with * is interpolated, which is least sure for the lowest branches, and can make a real mode imaginary. At ζ = 0 the longitudinal modes have their shift for that direction.", "Wavevectors q are in the reciprocal axes of the conventional cell.", "The remaining notes are on the crystal's structure and ground state.", "r²SCAN+rVV10 puts Cu's and Ag's filled d levels too high, so such a compound's gap is typically 0.6 to 1.1 eV too narrow, and can close."], "values": {"has_imaginary_modes": false, "highest_frequency_cm-1": 308, "optical_frequencies_at_gamma_cm-1": [47, 47, 54, 62, 73, 73, 82, 82, 148, 162, 173, 185, 185, 187, 187, 191, 192, 207, 220, 305, 305], "highest_longitudinal_frequency_at_gamma_cm-1": 307, "frequencies_at_zone_boundary_cm-1": {"q = (0, 0, 1)": [20, 20, 46, 46, 47, 51, 64, 71, 71, 81, 81, 146, 153, 177, 183, 183, 188, 189, 189, 200, 203, 234, 306, 306], "q = (1/2, 1/2, 0)": [31, 33, 36, 36, 38, 44, 46, 72, 73, 85, 92, 147, 164, 170, 180, 180, 181, 192, 203, 204, 210, 216, 305, 305], "q = (1/2, 0, 1/2)": [32, 37, 51, 57, 58, 60, 65, 78, 78, 81, 82, 147, 154, 158, 181, 187, 193, 194, 198, 201, 205, 209, 307, 308]}, "dispersion_cm-1": {"(ζ, 0, 0)": {"ζ = 0": [0, 0, 0, 47, 51, 54, 62, 73, 74, 82, 82, 148, 162, 173, 185, 187, 187, 191, 192, 207, 211, 220, 305, 307], "ζ = 1/4*": [14, 35, 37, 49, 55, 59, 61, 75, 75, 80, 81, 148, 159, 165, 186, 188, 188, 191, 195, 204, 211, 213, 306, 307], "ζ = 1/2*": [32, 38, 51, 57, 57, 61, 65, 77, 78, 80, 82, 147, 155, 158, 182, 187, 192, 196, 198, 202, 204, 209, 307, 308], "ζ = 3/4*": [34, 39, 39, 47, 54, 61, 62, 74, 76, 80, 81, 146, 151, 166, 183, 188, 189, 194, 195, 199, 201, 223, 306, 307], "ζ = 1": [20, 20, 46, 46, 47, 51, 64, 71, 71, 81, 81, 146, 153, 177, 183, 183, 188, 189, 189, 200, 203, 234, 306, 306]}, "(ζ, ζ, 0)": {"ζ = 0": [0, 0, 0, 47, 51, 54, 62, 73, 74, 82, 82, 148, 162, 173, 185, 187, 187, 191, 192, 207, 211, 220, 305, 307], "ζ = 1/8*": [12, 13, 34, 47, 51, 56, 64, 73, 76, 78, 83, 148, 160, 169, 184, 185, 190, 191, 193, 206, 212, 217, 305, 307], "ζ = 1/4*": [23, 27, 44, 47, 52, 56, 65, 71, 74, 82, 87, 147, 159, 165, 181, 183, 191, 194, 194, 205, 210, 214, 305, 308], "ζ = 3/8*": [29, 36, 38, 43, 45, 49, 51, 72, 72, 85, 91, 147, 162, 167, 181, 181, 187, 192, 199, 205, 209, 216, 305, 306], "ζ = 1/2": [31, 33, 36, 36, 38, 44, 46, 72, 73, 85, 92, 147, 164, 170, 180, 180, 181, 192, 203, 204, 210, 216, 305, 305]}, "(0, 0, ζ)": {"ζ = 0": [0, 0, 0, 47, 47, 54, 68, 73, 73, 82, 82, 148, 162, 173, 185, 185, 187, 187, 191, 196, 207, 232, 305, 305], "ζ = 1/4*": [8, 8, 18, 46, 46, 53, 68, 73, 73, 82, 82, 148, 161, 174, 184, 184, 187, 187, 190, 197, 206, 232, 305, 305], "ζ = 1/2*": [14, 14, 34, 46, 46, 51, 67, 72, 72, 82, 82, 147, 157, 175, 184, 184, 188, 188, 189, 198, 205, 233, 305, 305], "ζ = 3/4*": [18, 18, 46, 46, 46, 48, 65, 71, 71, 82, 82, 146, 154, 177, 183, 183, 188, 189, 189, 199, 203, 234, 305, 305], "ζ = 1": [20, 20, 46, 46, 47, 51, 64, 71, 71, 81, 81, 146, 153, 177, 183, 183, 188, 189, 189, 200, 203, 234, 306, 306]}}, "density_of_states": {"bin_width_cm-1": 20, "percent_of_modes": [1, 9, 17, 12, 8, 0, 0, 8, 4, 21, 12, 1, 0, 0, 0, 8]}, "mean_frequency_cm-1": 137, "mean_frequency_by_element_cm-1": {"Cu": 131, "In": 118, "Se": 149}, "debye_temperature_of_the_mean_frequency_K": 263, "widest_gap_cm-1": 71, "branch_groups": [{"branches": 11, "range_cm-1": [0, 94], "kinetic_energy_percent": {"Se": 36, "Cu": 33, "In": 31}}, {"branches": 11, "range_cm-1": [146, 234], "kinetic_energy_percent": {"Se": 67, "In": 24}}, {"branches": 2, "range_cm-1": [305, 308], "kinetic_energy_percent": {"Cu": 68, "Se": 32}}], "zero_point_energy_meV_per_atom": 25.5, "vibrational_free_energy_meV_per_atom": {"50 K": 24, "100 K": 17, "200 K": -10, "298 K": -47, "600 K": -206, "1000 K": -477}, "vibrational_entropy_J_per_K_mol_atoms": {"50 K": 8.1, "100 K": 18.0, "200 K": 32.2, "298 K": 41.4, "600 K": 58.4, "1000 K": 71.1}, "isochoric_heat_capacity_J_per_K_mol_atoms": {"50 K": 10.7, "100 K": 17.8, "200 K": 22.5, "298 K": 23.8, "600 K": 24.6, "1000 K": 24.8}, "isochoric_specific_heat_at_298_K_J_per_g_K": 0.283, "mean_on_site_force_constant_N_per_m": {"Cu": 103, "In": 129, "Se": 129}, "rms_displacement_along_one_axis_at_298_K_Å": {"Cu": 0.171, "In": 0.141, "Se": 0.14}, "rms_displacement_along_one_axis_at_0_K_Å": {"Cu": 0.059, "In": 0.045, "Se": 0.048}, "rms_displacement_by_axis_at_298_K_Å": {"Cu": {"c": 0.176, "perpendicular to c": 0.169}, "In": {"c": 0.16, "perpendicular to c": 0.13}, "Se": {"c": 0.145, "perpendicular to c": 0.137}}}, "measured": ["Measured on CuInSe2 (chalcopyrite, I-42d): Debye temperature 218 K.", "Measured on CuInSe2 (I-42d): Debye temperature 243.7 K (polycrystal, from elastic constants, pulse-echo overlap sound velocities).", "Measured on CuInSe2 (I-42d): highest zone-centre phonon 212 cm⁻¹ (unpolarised far-infrared reflectivity).", "Measured on CuInSe2 (I-42d): standard entropy 163 J/(mol K) (298 K, EMF).", "Measured on CuInSe2 (I-42d): standard entropy 40.8 J/(K·mol of atoms) (298 K, EMF).", "Measured on CuInSe2 (I-42d): standard entropy 158.2 J/(mol K) (298.15 K, adiabatic calorimetry)."], "structure": {"cell": {"a": 5.754, "c": 12.373}, "sites": [["Cu", "4e", 0, 0, 0.1001], ["In", "4d", 0, 0.5, 0.25], ["Se", "8i", 0.2231, 0.2231, 0.3831]], "relaxed_in": "r²SCAN+rVV10", "starting_structure": "a calculated one from the Open Quantum Materials Database"}, "ground_state": {"method": "r²SCAN+rVV10", "program": "dft", "energy_above_hull_meV_per_atom": 92, "magnetic_order": "none"}, "notes_on_the_results": {"notes": ["The zone's boundary is listed only where a wave doubles the cell. The softest mode there has 44% of its kinetic energy on Se, 33% on In and 23% on Cu, and moves the atoms mostly perpendicular to c. Cu moves furthest.", "The remaining notes are on the crystal's structure and ground state.", "The crystal lies 92 meV per atom above another structure of this formula, a measured one (COD 1563481) in space group I-42d."]}, "run_times": {"this_property": ["r²SCAN+rVV10 single point, 9 runs (8 atoms, 128 k-points): 19 to 35 s each on 4 vCPUs (AMD EPYC), summing to 4.6 min.", "r²SCAN+rVV10 single point, 24 runs (16 atoms, 64 k-points): 16 to 24 s each on 16 vCPUs (AMD EPYC), summing to 7.7 min.", "r²SCAN DFPT permittivity and Born charges with their ground state (8 atoms, 75 k-points, further k-points of its own for the field's response): 64 s on 4 vCPUs (AMD EPYC).", "phonopy, phonon spectrum and thermal properties from given force constants (8 atoms): 2 s on 4 vCPUs (AMD EPYC).", "phonopy, phonon density of states from given force constants (8 atoms): 2 s on 4 vCPUs (AMD EPYC).", "phonopy, phonon dispersion from given force constants (8 atoms): 1 s on 4 vCPUs (AMD EPYC).", "Together these used 2.4 vCPU-hours."]}}